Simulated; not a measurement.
{"property": "core-level binding energies and their shifts (XPS)", "surface": "hydroxylated monoclinic HfO₂(-111), with 2.3 terminal OH and 2.3 bridging OH per nm²", "species": "SiI4 (silicon tetraiodide), adsorbed whole. Its Si is bonded to 1 O of the surface; 2 of its I are each bonded to 1 Hf of the surface. It accepts 1 hydrogen bond.", "structure_from": "r²SCAN+rVV10 in our DFT code relaxed it, after a search with a learned potential. It's the lowest structure found in which the adsorbate stays whole, but the search also met a lower product of a reaction. In that functional it lies at -1.24 eV from the clean slab and the free adsorbate.", "series": ["Core levels after adsorption of the compounds SiX4 on hydroxylated monoclinic HfO₂(-111), with 2.3 terminal OH and 2.3 bridging OH per nm², changing the ligands", "Core levels after adsorption of the compounds MI4 on hydroxylated monoclinic HfO₂(-111), with 2.3 terminal OH and 2.3 bridging OH per nm², changing the central atom M", "Core levels after adsorption of SiI4 on hydroxylated crystalline oxides, changing the oxide", "Core levels after adsorption of SiI4 on the metals, nitrides and oxides that meet in selective deposition, changing the surface", "Core levels after adsorption of SiI4 on monoclinic HfO₂(-111), changing how the surface is ended"], "slab": "The slab was cut from the bulk crystal, with 3 trilayers, of which the lowest is held. Water was split on it, at places that were sought with the learned potential PET-MAD and ranked in r²SCAN+rVV10. Its back has the same ending, which is held too. Here its cell has 12 H, 78 O, 36 Hf, Si and 4 I in all, on 1.31 nm², which makes 0.76 of the added species per nm². A terminal OH can lean over to bridge two Hf at almost no change of energy, so an adsorbate can move it. On the like face of ZrO₂ every OH is bridging.", "definition": "A binding energy is the energy that takes one electron out of that atom's core shell, with the other electrons relaxed and the nuclei held, as in the main line of an X-ray photoelectron spectrum (XPS). It counts from the clean face's vacuum level, with the substrate's own lines held where they are on the clean face, as spectra are aligned in practice. A measured spectrum counts from the sample's Fermi level, and so lies several eV lower, so it's the distances between the lines here, the substrate's included, that compare with one. A shift is this line less the other, so that a positive one is a higher binding energy. Its initial-state part is the change in the depth of the shell's Kohn–Sham level without a hole, and its final-state part is the rest, which is negative where the hole is better screened. Satellites, multiplets and vibrations are left out.", "method": "Plane-wave PAW DFT in VASP 6.6.1, in r²SCAN, HSE06 and PBEsol, all on that one structure, with a cutoff of 450 eV, real-space projectors, Gaussian smearing of 0.05 eV, the Γ point, and the Coulomb kernel cut off across the vacuum. The PAW files are H, O, Hf_sv_GW, Si_GW and I. Each energy is the difference of two self-consistent total energies, with and without the hole (ΔSCF). The hole is spherical and has no spin, and the rest of the core is frozen. The runs have no spin. The electron leaves the slab. Our own classical correction turns the thin slab, with a hole in every cell, into a thick solid with one hole. It treats the hole as a charge in a layered dielectric (after Komsa and Pasquarello, Phys. Rev. Lett. 110, 095505, 2013), whose permittivity is the slab's own answer to a field in r²SCAN. With a hole the bands' fillings are held, with few or no empty bands, so VASP's warnings of too few bands and of their order are expected. The energy is minimised until a step gains under 3 meV, or for at most 16 steps (twice, if those still gain over 30), in PBEsol from the ground state's orbitals, and then in each other functional from the last one's. That aims at the state which grows out of the ground state, though where the hole pulls an empty level down, electrons can drift into it. Charges are Bader's, from critic2, and count the hole's own. They're only a rough guide to a shift, since a hole makes its atom's basin swell, and the border between two atoms of one element moves easily. So a species' gain of Bader electrons overstates what the hole draws from the slab, most of all where its atom is bonded to the surface. A bond here is a distance within about 0.4 Å of the sum of two covalent radii.", "scale": "The calculation gives only differences, so each functional is made to match one measured line of each element, which no shift depends on: Si 2p3/2 at 107.1 eV in SiH4 gas (our estimate from the 107.3 eV that Ozaki et al., 2016 give for Si 2p, which we take for the doublet's centre); I 3d5/2 at 627.56 eV in HI gas (as given by Beach, 1985); Hf 4f7/2 at 14.2 eV from the Fermi level in hafnium (as given by the X-Ray Data Booklet), with HSE06 made to match r²SCAN on HfCl4 gas instead; O 1s at 539.9 eV in H2O gas (as given by Ozaki et al., 2016). ", "known_errors": "Our lab check was on OH, water and small molecules on oxides, half of them on TiO₂. r²SCAN missed 14 measured shifts between two lines of one element in one sample by 0.30 eV on average, or 11% of their mean size (HSE06 by 0.31 eV and PBEsol by 0.29 eV), and by 1.1 at most, and had the right sign in 14 of the 14 of 0.2 eV or more. It missed 4 distances between lines of unlike elements by 0.34 eV on average, or 0.16% (HSE06 by 0.26 eV and PBEsol by 0.53 eV), and by 0.5 at most. That met our own marks. It had no case like this one, with such a species on this sort of substrate, so these values' errors may be larger. A transition metal's own line in a compound is less sure: r²SCAN missed 6 measured shifts of Ti, Cr, Fe and Co between gases by 0.45 eV on average, or 18% (HSE06 by 0.30 eV). The scale of Hf is set in a metallic crystal, and carries over to other materials less well. On such scales r²SCAN's binding energies of gases were off from measurements by -0.1 to +0.1 eV for Sn, -1.2 to -0.3 eV for Ti, -1.1 to -0.3 eV for Cr, +0.3 to +0.4 eV for Fe and +0.2 to +0.9 eV for Co (at most 0.3%), and no other element was tested. A distance between such a line and another element's has that error too, and shifts between like compounds should be surer. On the molecules by which we chose the PAW files, r²SCAN's shifts differed on average from those of all-electron PySCF, whose whole core relaxes, by 0.18 eV for Si (7%; 6 molecules; 0.11 eV in the final-state part alone), 0.05 eV for I (1%; 3 molecules; 0.32 eV in the final-state part alone), 0.04 eV for Hf (2%; 3 molecules; 0.25 eV in the final-state part alone) and 0.03 eV for O (2%; 8 molecules; 0.05 eV in the final-state part alone). In tests on a few insulators and semiconductors, a line moved by 0.03 eV on average and 0.16 at most with the holes twice as far apart, at the same coverage (21 holes, in PBEsol); by 0.03 eV on average and 0.10 at most with a thicker slab (9 holes, in PBEsol); by 0.01 eV on average and 0.08 at most with a finer k-mesh (15 holes, in PBEsol); by 0.03 eV on average and 0.13 at most with a cutoff of 600 eV and exact projectors (9 holes, in r²SCAN). Between our thin slabs of one compound, the distance of the substrate's own lines from each other varies by up to about 0.4 eV (0.7 in SrTiO₃). No shift of a surface species from a free molecule was checked against measurements, and such a one also has the error of the face's vacuum level. The lines are for this coverage, and include the field of the species in the other cells. In three PBEsol tests outside metals, a quarter of the coverage moved a line by 0.14 to 0.37 eV, or 14 to 27% of the species' change to the vacuum level. A line also depends on its structure: bonds 0.02 Å shorter moved one molecule's Hf 4f by 0.22 eV.", "substrate": {"about": "Its own lines are of a hole on one atom near the clean slab's middle, which is only 5 Å under its outermost atoms, moved by their initial-state shifts to the mean of that element's atoms there.", "binding_energy_eV": {"Hf 4f7/2": {"r²SCAN": 21.33, "HSE06": 21.31, "PBEsol": 20.97}, "O 1s": {"r²SCAN": 535.2, "HSE06": 535.2, "PBEsol": 535.35}}, "standard_deviation_of_those_atoms'_levels_in_r²SCAN_eV": {"Hf": 0.05, "O": 0.21}, "electronic_permittivity_in_the_slab's_middle_in_r²SCAN": 4.5, "change_of_the_vacuum_level_from_the_clean_face's_in_r²SCAN_eV": 0.71}, "lines": [{"line": "Si 2p3/2", "atom": "Si1", "which_is": "Si in SiI4, bonded to 4 I, and to O of the surface", "atoms_like_it_with_itself": 1, "bond_lengths_ang": {"I": [2.52, 2.56, 2.58, 2.64], "surface O": [1.73]}, "height_over_the_clean_face's_outermost_heavy_atom_ang": 1.8, "binding_energy_eV": {"r²SCAN": 107.66, "HSE06": 107.83, "PBEsol": 107.52}, "shifts": [{"from": "free SiI4's Si bonded to 4 I", "eV": {"r²SCAN": -1.13, "HSE06": -1.07, "PBEsol": -1.19}, "initial-state_part_in_r²SCAN_eV": -0.15, "final-state_part_in_r²SCAN_eV": -0.98}], "in_r²SCAN": {"bader_charge_without_and_with_the_hole_e": [2.01, 1.02], "species'_gain_of_bader_electrons_with_the_hole": 0.27, "correction_for_the_hole's_images_already_included_eV": 2.88}}, {"line": "I 3d5/2", "atom": "I2", "which_is": "I in SiI4, bonded to Si, and to Hf of the surface", "atoms_like_it_with_itself": 2, "bond_lengths_ang": {"Si": [2.64], "surface Hf": [3.24]}, "height_over_the_clean_face's_outermost_heavy_atom_ang": 1.6, "binding_energy_eV": {"r²SCAN": 624.69, "HSE06": 624.71, "PBEsol": 624.7}, "shifts": [{"from": "free SiI4's I bonded to Si", "eV": {"r²SCAN": -1.82, "HSE06": -1.82, "PBEsol": -1.81}, "initial-state_part_in_r²SCAN_eV": -0.61, "final-state_part_in_r²SCAN_eV": -1.21}], "in_r²SCAN": {"bader_charge_without_and_with_the_hole_e": [-0.46, 0.1], "species'_gain_of_bader_electrons_with_the_hole": 0.18, "range_of_the_like_atoms'_initial-state_shifts_from_this_one_eV": [0.0, 0.11], "correction_for_the_hole's_images_already_included_eV": 2.84}}, {"line": "I 3d5/2", "atom": "I3", "which_is": "I in SiI4, bonded to Si", "atoms_like_it_with_itself": 1, "bond_lengths_ang": {"Si": [2.56]}, "height_over_the_clean_face's_outermost_heavy_atom_ang": 4.2, "binding_energy_eV": {"r²SCAN": 624.19, "HSE06": 624.22, "PBEsol": 624.24}, "shifts": [{"from": "free SiI4's I bonded to Si", "eV": {"r²SCAN": -2.32, "HSE06": -2.31, "PBEsol": -2.27}, "initial-state_part_in_r²SCAN_eV": -1.18, "final-state_part_in_r²SCAN_eV": -1.14}], "in_r²SCAN": {"bader_charge_without_and_with_the_hole_e": [-0.41, 0.12], "species'_gain_of_bader_electrons_with_the_hole": 0.16, "correction_for_the_hole's_images_already_included_eV": 3.01}}, {"line": "I 3d5/2", "atom": "I4", "which_is": "I in SiI4, bonded to Si", "atoms_like_it_with_itself": 1, "bond_lengths_ang": {"Si": [2.52]}, "hydrogen_bonds": ["accepted from O, 2.69 Å from the H"], "height_over_the_clean_face's_outermost_heavy_atom_ang": 2.5, "binding_energy_eV": {"r²SCAN": 624.9, "HSE06": 624.93, "PBEsol": 624.9}, "shifts": [{"from": "free SiI4's I bonded to Si", "eV": {"r²SCAN": -1.61, "HSE06": -1.6, "PBEsol": -1.61}, "initial-state_part_in_r²SCAN_eV": -0.63, "final-state_part_in_r²SCAN_eV": -0.98}], "in_r²SCAN": {"bader_charge_without_and_with_the_hole_e": [-0.49, 0.11], "species'_gain_of_bader_electrons_with_the_hole": 0.15, "correction_for_the_hole's_images_already_included_eV": 2.92}}, {"line": "Hf 4f7/2", "atom": "Hf5", "which_is": "surface Hf bonded to 6 O, and to I of the species", "atoms_like_it_with_itself": 2, "bond_lengths_ang": {"O": [2.02, 2.1, 2.12, 2.14, 2.16, 2.25], "species I": [3.19]}, "height_over_the_clean_face's_outermost_heavy_atom_ang": -1.8, "binding_energy_eV": {"r²SCAN": 21.34, "HSE06": 21.34, "PBEsol": 20.97}, "shifts": [{"from": "the substrate's own line", "eV": {"r²SCAN": 0.01, "HSE06": 0.03, "PBEsol": 0.0}, "initial-state_part_in_r²SCAN_eV": 0.08, "final-state_part_in_r²SCAN_eV": -0.07}], "in_r²SCAN": {"bader_charge_without_and_with_the_hole_e": [2.61, 2.71], "range_of_the_like_atoms'_initial-state_shifts_from_this_one_eV": [0.0, 0.13], "correction_for_the_hole's_images_already_included_eV": 2.53}}, {"line": "O 1s", "atom": "O6", "which_is": "surface O bonded to H and Hf, and to Si of the species", "atoms_like_it_with_itself": 1, "bond_lengths_ang": {"H": [1.01], "Hf": [2.22], "species Si": [1.73]}, "hydrogen_bonds": ["donated to O, 1.64 Å from the H"], "height_over_the_clean_face's_outermost_heavy_atom_ang": 0.1, "binding_energy_eV": {"r²SCAN": 537.13, "HSE06": 537.11, "PBEsol": 537.1}, "shifts": [{"from": "the substrate's own line", "eV": {"r²SCAN": 1.93, "HSE06": 1.91, "PBEsol": 1.75}, "initial-state_part_in_r²SCAN_eV": 1.25, "final-state_part_in_r²SCAN_eV": 0.68}], "in_r²SCAN": {"bader_charge_without_and_with_the_hole_e": [-1.51, -0.96], "correction_for_the_hole's_images_already_included_eV": 2.71}}], "agreement_of_the_functionals": {"shifts_whose_sign_they_agree_on": 5, "shifts_whose_sign_they_disagree_on": 0, "other_shifts_within_0.1_eV_of_zero_in_one_or_more": 1, "their_mean_span": "0.07 eV, or 5% of the shifts' mean size"}, "clean_face's_top_atoms'_binding_energies_in_r²SCAN_eV": ["O bonded to H and Hf, 0.0 Å deep: 535.96", "Hf bonded to 7 O, 1.9 Å deep: 21.28", "Hf bonded to 7 O, 2.2 Å deep: 21.59", "O bonded to H and 2 Hf, 0.6 Å deep: 536.22", "O bonded to 3 Hf, 1.3 Å deep: 534.75", "O bonded to 3 Hf, 1.2 Å deep: 535.15", "Hf bonded to 6 O, 1.9 Å deep: 21.52", "O bonded to 4 Hf, 2.8 Å deep: 535.51", "O bonded to 3 Hf, 2.0 Å deep: 534.75", "O bonded to 3 Hf, 1.7 Å deep: 535.11", "O bonded to 3 Hf, 3.2 Å deep: 535.19"], "structure": {"about": "In Å, with z along the outward normal. The atoms with lines are numbered, and the rest of the species and the slab's nearest atoms follow.", "cell_ang": [[11.87, 0.0, 0.0], [-4.945, 11.033, 0.0], [0.0, 0.0, 25.0]], "atoms": ["Si1 0.00 0.00 0.00", "I2 2.33 1.22 -0.24", "I3 -0.20 0.91 2.39", "I4 0.16 -2.43 0.65", "Hf5 -3.04 0.84 -3.65", "O6 0.19 -0.40 -1.67", "I -2.40 0.79 -0.52", "H 1.13 -0.70 -1.83", "O -2.99 0.57 -5.66", "O -1.02 1.42 -3.70", "O -4.27 -0.76 -3.01", "O -3.46 2.89 -3.17", "O -1.87 -0.97 -3.65", "Hf 0.05 -0.40 -3.89", "O -5.10 1.28 -4.44", "O 2.10 -0.87 -3.14", "H -1.07 -3.13 -1.64", "Hf 3.09 1.13 -3.40", "H -5.03 2.67 -1.22", "O 2.00 3.03 -3.03", "Hf -4.76 1.41 -6.53", "Hf -6.07 -0.70 -4.04", "Hf -3.19 -2.58 -3.49", "O 0.49 -2.39 -4.47", "Hf -5.54 3.23 -3.73", "O -7.04 0.32 -2.46", "H -6.54 1.05 -2.01", "O 1.32 1.16 -4.62", "O -1.52 -3.42 -2.45"]}, "run_times": ["the ground state of a slab in VASP, in PBEsol and then r²SCAN and then HSE06, with its answer to a field (131 atoms): 3,078 s on 16 vCPUs (Intel Xeon).", "a core hole of a slab in VASP, in PBEsol and then r²SCAN and then HSE06, 6 runs (131 atoms): 2,047 to 3,769 s each on 16 vCPUs (AMD EPYC, Intel Xeon)."]}